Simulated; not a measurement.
{"formula": "CsBiUO6", "space_group": "Imma", "property": "electric field gradients and quadrupole couplings", "method": {"name": "r²SCAN", "program": "dft", "known_error": "In our tests on 74 crystals, 83 quadrupole couplings of various elements lay typically 10% from the measured ones, and within 25% four times in five, though small ones can be far off."}, "notes": ["The gradients are for atoms at rest. Vzz is the tensor's principal value of largest size. A coupling is the size of eQVzz/h, for the isotope's tabulated quadrupole moment Q (Stone, IAEA, INDC(NDS)-0833, 2021, and for Bi arXiv:2503.19488). A site's number counts its element's sites in the structure's order. The gradients are calculated with harder PAW data than usual, which can change the gradients at elements other than Bi by about a tenth.", "Spin–orbit coupling is left out, which can move the gradients at and beside Bi and U. In our tests it moved some heavy elements' by next to nothing, and Bi's in Bi₂Se₃ by over half.", "The remaining notes are on the crystal's structure and ground state.", "Where empty 5f levels set the gap, that in r²SCAN can be far narrower than a hybrid functional's, and we haven't tested it against measurement.", "With spin–orbit coupling a gap in r²SCAN is usually too narrow, so it needn't be nearer the real one than the gap without."], "caution": "Some of these results are doubtful; see the notes after them.", "structure": {"cell": {"a": 7.607, "b": 7.987, "c": 11.097}, "sites": [["Cs", "4e", 0, 0.25, 0.615], ["Bi", "4c", 0.25, 0.25, 0.25], ["U", "4a", 0, 0, 0], ["O", "4e", 0, 0.25, 0.3267], ["O", "4e", 0, 0.25, 0.9398], ["O", "16j", 0.1894, 0.0612, 0.1235]], "relaxed_in": "r²SCAN", "starting_structure": "a calculated one from the Alexandria database"}, "values": {"sites": {"Cs": {"Vzz_1e21_V_per_m2": 1.31, "asymmetry": 0.23, "isotope": "133Cs", "quadrupole_coupling_size_MHz": 0.109, "highest_NQR_line_MHz": 0.023}, "Bi": {"Vzz_1e21_V_per_m2": -13.7, "asymmetry": 0.09, "Vzz_axis": "towards a neighbouring O", "isotope": "209Bi", "quadrupole_coupling_size_MHz": 140, "highest_NQR_line_MHz": 23.3}, "U": {"Vzz_1e21_V_per_m2": -23.8, "asymmetry": 1.0}, "O1": {"Vzz_1e21_V_per_m2": -12.2, "asymmetry": 1.0, "isotope": "17O", "quadrupole_coupling_size_MHz": 7.54, "highest_NQR_line_MHz": 2.0}, "O2": {"Vzz_1e21_V_per_m2": 1.88, "asymmetry": 0.16, "isotope": "17O", "quadrupole_coupling_size_MHz": 1.16, "highest_NQR_line_MHz": 0.347}, "O3": {"Vzz_1e21_V_per_m2": 8.92, "asymmetry": 0.16, "isotope": "17O", "quadrupole_coupling_size_MHz": 5.52, "highest_NQR_line_MHz": 1.65}}}, "ground_state": {"method": "r²SCAN", "program": "dft", "energy_above_hull_meV_per_atom": 18, "magnetic_order": "none"}, "notes_on_the_results": {"notes": ["Among the atoms of Bi, Vzz lies along 2 different directions.", "By Löwdin's projections, Bi's p orbital along the axis of Vzz holds 0.54 electrons, and the two across it 0.55 each on average. These counts move charge from anions to cations, so they compare only between sites with like neighbours, and to about 0.03 electron. In our tests an imbalance of under 0.2 electron followed the gradient poorly.", "Where the asymmetry is near 1, Vzz's sign and axis say little."]}, "run_times": {"this_property": ["r²SCAN single point with electric field gradients (18 atoms, 5×5×5 k-mesh, 800 eV cutoff): 2.1 min on 4 vCPUs (Intel Xeon).", "r²SCAN single point (18 atoms, 5×5×5 k-mesh): 38 s on 4 vCPUs (Intel Xeon).", "Together these used 11 vCPU-minutes."]}}